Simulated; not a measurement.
{"formula": "NaLiAlF5", "space_group": "C2/c", "property": "electric field gradients and quadrupole couplings", "method": {"name": "r²SCAN", "program": "dft", "known_error": "In our tests on 74 crystals, 83 quadrupole couplings of various elements lay typically 10% from the measured ones, and within 25% four times in five, though small ones can be far off."}, "notes": ["The gradients are for atoms at rest. Vzz is the tensor's principal value of largest size. A coupling is the size of eQVzz/h, for the isotope's tabulated quadrupole moment Q (Stone, IAEA, INDC(NDS)-0833, 2021). A site's number counts its element's sites in the structure's order.", "The remaining notes are on the crystal's structure and ground state.", "The gap of a halide in r²SCAN is typically 25 to 35% too narrow, by our tests."], "structure": {"cell": {"a": 6.389, "b": 8.794, "c": 7.05, "beta": 113.45}, "sites": [["Na", "4e", 0, 0.3339, 0.25], ["Li", "4e", 0, 0.6872, 0.25], ["Al", "4a", 0, 0, 0], ["F", "4e", 0, 0.0604, 0.25], ["F", "8f", 0.096, 0.1888, 0.593], ["F", "8f", 0.209, 0.4451, 0.9197]], "relaxed_in": "r²SCAN", "starting_structure": "a calculated one from the Alexandria database"}, "values": {"sites": {"Na": {"Vzz_1e21_V_per_m2": 1.23, "asymmetry": 0.37, "isotope": "23Na", "quadrupole_coupling_size_MHz": 3.1, "highest_NQR_line_MHz": 1.59}, "Li": {"Vzz_1e21_V_per_m2": 0.054, "asymmetry": 0.33, "isotope": "7Li", "quadrupole_coupling_size_MHz": 0.052, "highest_NQR_line_MHz": 0.027}, "Al": {"Vzz_1e21_V_per_m2": 1.76, "asymmetry": 0.43, "Vzz_axis": "towards a neighbouring F", "isotope": "27Al", "quadrupole_coupling_size_MHz": 6.24, "highest_NQR_line_MHz": 1.81}, "F1": {"Vzz_1e21_V_per_m2": 9.67, "asymmetry": 0.41}, "F2": {"Vzz_1e21_V_per_m2": 5.98, "asymmetry": 0.14}, "F3": {"Vzz_1e21_V_per_m2": 6.32, "asymmetry": 0.09}}}, "ground_state": {"method": "r²SCAN", "program": "dft", "energy_above_hull_meV_per_atom": 10, "magnetic_order": "none"}, "notes_on_the_results": {"notes": ["By Löwdin's projections, Al's p orbital along the axis of Vzz holds 0.37 electrons, and the two across it 0.37 each on average. These counts move charge from anions to cations, so they compare only between sites with like neighbours, and to about 0.03 electron. In our tests an imbalance of under 0.2 electron followed the gradient poorly."]}, "run_times": {"this_property": ["r²SCAN single point with electric field gradients (16 atoms, 245 k-points): 7 s on 16 vCPUs (Intel Xeon).", "r²SCAN single point (16 atoms, 245 k-points): 6 s on 16 vCPUs (AMD EPYC).", "Together these used 3.5 vCPU-minutes."]}}